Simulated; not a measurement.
{"formula": "VMo4Si3", "space_group": "I4/mcm", "property": "plasma frequency and Fermi velocity", "method": {"name": "r²SCAN", "program": "The DFT code and BoltzTraP2 26.3.1", "known_error": "In our tests on 28 metals, its plasma frequencies missed the measured ones by 13% in the median and were mostly too high, most of all in the magnets Fe and FeSn, at 1.7 and 2.6 times the measured."}, "notes": ["BoltzTraP2 interpolated the bands from 1595 irreducible k-points. The sums over the Fermi surface are at 300 K, without spin–orbit coupling. The plasma frequency is Drude's, unscreened. All electrons are taken to have one mean free path λ, which isn't calculated. Correlations that make electrons heavier are left out."], "values": {"plasma_frequency_eV": 3.03, "rms_fermi_velocity_1e5_m_per_s": 3.01, "resistivity_times_mean_free_path_1e-16_ohm_m2": 17.8, "lowest_plasma_frequency_eV": 2.97, "highest_plasma_frequency_eV": 3.14, "resistivity_times_mean_free_path_along_best_axis_1e-16_ohm_m2": 17.5, "resistivity_times_mean_free_path_along_worst_axis_1e-16_ohm_m2": 18.6}, "structure": {"cell": {"a": 9.611, "c": 4.809}, "sites": [["V", "4b", 0, 0.5, 0.25], ["Mo", "16k", 0.0784, 0.2257, 0], ["Si", "4a", 0, 0, 0.25], ["Si", "8h", 0.1625, 0.6625, 0]], "relaxed_in": "r²SCAN", "starting_structure": "a calculated one from the Materials Project"}, "ground_state": {"method": "r²SCAN", "program": "dft", "energy_above_hull_meV_per_atom": 0, "magnetic_order": "none"}, "notes_on_the_results": {"notes": ["The plasma frequency is 2.97 eV in the ab plane and 3.14 along c, with a root mean square of 3.03. On their own k-mesh, these sums have 0.54 states per eV and atom at the Fermi level.", "The resistivity times λ is 17.5 × 10⁻¹⁶ Ω m² in the ab plane and 18.6 along c, with a harmonic mean of 17.8."]}, "run_times": {"this_property": ["r²SCAN single point with band energies, 10 runs (16 atoms, 192 k-points): from 9 s (bands at 42 k-points) to 33 s (bands at 692 k-points) on 16 vCPUs (AMD EPYC), summing to 3.5 min.", "BoltzTraP2, band interpolation and Boltzmann transport, 5 runs (16 atoms, 9 bands): from 4 s (42 irreducible k-points) to 31 s (1,595 irreducible k-points) on 4 vCPUs (AMD EPYC), summing to 56 s.", "Together these used 60 vCPU-minutes."]}}